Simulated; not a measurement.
{"material": "amorphous Ti₀.₉Hf₀.₁O₁.₄₅N₀.₃₆ on 4H-SiC", "family": "amorphous insulators on GaN and silicon carbide", "design": {"channel": "4H-SiC", "host": "Ti", "guest": "Hf", "share": 0.1, "nitrogen": 0.2}, "what": "one periodic stack of amorphous Ti₀.₉Hf₀.₁O₁.₄₅N₀.₃₆ and 4H-SiC(0001), with two interfaces", "formula": "Hf4Ti34C120H24N16O64Si120", "method": "Quenched from the melt with the learned potential PET-MAD, and partly relaxed in r²SCAN with the channel's inner planes held. The barriers use this stack's line-up, HSE06 edges for the channel, and dielectric-dependent PBE0 edges for the vibrating glass. The channel is two mirrored halves, whose backs are capped with hydrogen and face each other across a gap.", "check_against_measurements": {"summary": "Barriers for holes were compared with 18 photoemission values from three groups, mostly of simple oxides on GaN. A change of insulator within one group's values was 0.63 eV off, against 1.03 eV for predicting no change, but among the metal oxides alone it was hardly better than predicting no change. Barriers for electrons failed the same check (1.6 eV off, no better than no change), and oxynitrides, the interface's own dipole and the other properties are unchecked.", "properties": {"barrier for holes": {"bar": "missed, with an error in a change of 0.63 eV, where 0.5 was allowed and predicting no change gives 1.03", "least_change_taken_as_resolved": "0.65 eV"}}, "failed": {"barrier for electrons": "an error in a change of 1.63 eV, against a bar of 0.50 and 1.60 for predicting no change"}}, "known_limit": "Against 12 measured cases on GaN and SiC, ten of this method's conduction edges were within about 0.8 eV, as often high as low. MgO's was about 3 eV too low, and that of an oxide of Al and Ti 1.5 eV too high. So a change in the barrier for electrons between insulators was no better than predicting none.", "caveats": ["By our own rule, a cell is partly crystallised if its cations' strongest Bragg peak is over half a perfect crystal's. Glassy ones have 0.15 to 0.4 of it, and some lie between.", "The hybrid's gaps of these glasses can miss those of real films by about 2 eV either way. Silica's is 9.9 eV against a measured 8.9 (Afanas'ev and Stesmans, 2000), and MgO's barriers on GaN are 2.3 eV for holes and 0.1 for electrons, against a measured 1.2 and 2.8 (Supardan and colleagues, 2019)."], "quench_ps": 14.1, "partly_crystallised": false, "strongest_bragg_peak_of_the_cations": 0.411, "barriers_ev": {"electrons": -0.782, "holes": 1.086}, "r2scan_gap_at_one_k_point_ev": 1.668, "largest_force_left_ev_angstrom": 0.074, "structure_from_learned_potential": {"lattice_angstrom": [[9.228, 5.328, 0.0], [-9.228, 5.328, 0.0], [0.0, 0.0, 45.407]], "sites_fractional": [["Si", 0.9965, 0.5029, 0.6045], ["Si", 0.1679, 0.8338, 0.6053], ["Si", 0.0013, 0.0082, 0.6047], ["Si", 0.1694, 0.3372, 0.602], ["Si", 0.3306, 0.6669, 0.605], ["Si", 0.3328, 0.1704, 0.6032], ["Si", 0.4966, 0.5025, 0.6031], ["Si", 0.6684, 0.837, 0.604], ["Si", 0.4995, 0.0041, 0.6053], ["Si", 0.6628, 0.3337, 0.6043], ["Si", 0.8291, 0.6676, 0.6033], ["Si", 0.8363, 0.1713, 0.6028], ["C", 0.1654, 0.6673, 0.5904], ["C", 0.333, 0.0018, 0.5905], ["C", 0.167, 0.1688, 0.5891], ["C", 0.3331, 0.5047, 0.5889], ["C", 0.4984, 0.8355, 0.5913], ["C", 0.499, 0.3362, 0.5896], ["C", 0.6651, 0.6694, 0.5894], ["C", 0.8339, 0.003, 0.5895], ["C", 0.6664, 0.1683, 0.5904], ["C", 0.8302, 0.501, 0.5898], ["C", 0.0002, 0.8369, 0.592], ["C", 0.0009, 0.3379, 0.5898], ["Si", 0.1665, 0.6666, 0.5486], ["Si", 0.3334, 0.0, 0.5486], ["Si", 0.1667, 0.1667, 0.5479], ["Si", 0.3334, 0.5013, 0.5478], ["Si", 0.4994, 0.8337, 0.5488], ["Si", 0.5, 0.3339, 0.5482], ["Si", 0.6663, 0.6671, 0.5481], ["Si", 0.8335, 0.0003, 0.5481], ["Si", 0.6662, 0.1667, 0.5485], ["Si", 0.8325, 0.4999, 0.5483], ["Si", 0.0003, 0.8342, 0.549], ["Si", 0.0, 0.3344, 0.5481], ["C", 0.1667, 0.5, 0.5343], ["C", 0.3333, 0.8333, 0.5343], ["C", 0.1667, 1.0, 0.5343], ["C", 0.3333, 0.3333, 0.5343], ["C", 0.5, 0.6667, 0.5343], ["C", 0.5, 0.1667, 0.5343], ["C", 0.6667, 0.5, 0.5343], ["C", 0.8333, 0.8333, 0.5343], ["C", 0.6667, 1.0, 0.5343], ["C", 0.8333, 0.3333, 0.5343], ["C", 0.0, 0.6667, 0.5343], ["C", 0.0, 0.1667, 0.5343], ["Si", 0.1667, 0.5, 0.4926], ["Si", 0.3333, 0.8333, 0.4926], ["Si", 0.1667, 1.0, 0.4926], ["Si", 0.3333, 0.3333, 0.4926], ["Si", 0.5, 0.6667, 0.4926], ["Si", 0.5, 0.1667, 0.4926], ["Si", 0.6667, 0.5, 0.4926], ["Si", 0.8333, 0.8333, 0.4926], ["Si", 0.6667, 1.0, 0.4926], ["Si", 0.8333, 0.3333, 0.4926], ["Si", 0.0, 0.6667, 0.4926], ["Si", 0.0, 0.1667, 0.4926], ["C", 0.1667, 0.6667, 0.4787], ["C", 0.3333, 0.0, 0.4787], ["C", 0.1667, 0.1667, 0.4787], ["C", 0.3333, 0.5, 0.4787], ["C", 0.5, 0.8333, 0.4787], ["C", 0.5, 0.3333, 0.4787], ["C", 0.6667, 0.6667, 0.4787], ["C", 0.8333, 0.0, 0.4787], ["C", 0.6667, 0.1667, 0.4787], ["C", 0.8333, 0.5, 0.4787], ["C", 0.0, 0.8333, 0.4787], ["C", 0.0, 0.3333, 0.4787], ["Si", 0.1667, 0.6667, 0.4372], ["Si", 0.3333, 0.0, 0.4372], ["Si", 0.1667, 0.1667, 0.4372], ["Si", 0.3333, 0.5, 0.4372], ["Si", 0.5, 0.8333, 0.4372], ["Si", 0.5, 0.3333, 0.4372], ["Si", 0.6667, 0.6667, 0.4372], ["Si", 0.8333, 0.0, 0.4372], ["Si", 0.6667, 0.1667, 0.4372], ["Si", 0.8333, 0.5, 0.4372], ["Si", 0.0, 0.8333, 0.4372], ["Si", 0.0, 0.3333, 0.4372], ["C", 1.0, 0.5, 0.4234], ["C", 0.1667, 0.8333, 0.4234], ["C", 0.0, 0.0, 0.4234], ["C", 0.1667, 0.3333, 0.4234], ["C", 0.3333, 0.6667, 0.4234], ["C", 0.3333, 0.1667, 0.4234], ["C", 0.5, 0.5, 0.4234], ["C", 0.6667, 0.8333, 0.4234], ["C", 0.5, 1.0, 0.4234], ["C", 0.6667, 0.3333, 0.4234], ["C", 0.8333, 0.6667, 0.4234], ["C", 0.8333, 0.1667, 0.4234], ["Si", 1.0, 0.5, 0.3817], ["Si", 0.1667, 0.8333, 0.3817], ["Si", 0.0, 0.0, 0.3817], ["Si", 0.1667, 0.3333, 0.3817], ["Si", 0.3333, 0.6667, 0.3817], ["Si", 0.3333, 0.1667, 0.3817], ["Si", 0.5, 0.5, 0.3817], ["Si", 0.6667, 0.8333, 0.3817], ["Si", 0.5, 1.0, 0.3817], ["Si", 0.6667, 0.3333, 0.3817], ["Si", 0.8333, 0.6667, 0.3817], ["Si", 0.8333, 0.1667, 0.3817], ["C", 0.1667, 0.6667, 0.3678], ["C", 0.3333, 0.0, 0.3678], ["C", 0.1667, 0.1667, 0.3678], ["C", 0.3333, 0.5, 0.3678], ["C", 0.5, 0.8333, 0.3678], ["C", 0.5, 0.3333, 0.3678], ["C", 0.6667, 0.6667, 0.3678], ["C", 0.8333, 0.0, 0.3678], ["C", 0.6667, 0.1667, 0.3678], ["C", 0.8333, 0.5, 0.3678], ["C", 0.0, 0.8333, 0.3678], ["C", 0.0, 0.3333, 0.3678], ["H", 0.1667, 0.6667, 0.3443], ["H", 0.3333, 0.0, 0.3443], ["H", 0.1667, 0.1667, 0.3443], ["H", 0.3333, 0.5, 0.3443], ["H", 0.5, 0.8333, 0.3443], ["H", 0.5, 0.3333, 0.3443], ["H", 0.6667, 0.6667, 0.3443], ["H", 0.8333, 0.0, 0.3443], ["H", 0.6667, 0.1667, 0.3443], ["H", 0.8333, 0.5, 0.3443], ["H", 0.0, 0.8333, 0.3443], ["H", 0.0, 0.3333, 0.3443], ["Si", 0.9988, 0.4999, 0.0001], ["Si", 0.1673, 0.8378, 0.9989], ["Si", 0.0065, 0.0053, 0.0002], ["Si", 0.172, 0.3365, 0.9999], ["Si", 0.3349, 0.6706, 0.0], ["Si", 0.337, 0.1695, 0.0005], ["Si", 0.5004, 0.5015, 0.9995], ["Si", 0.6688, 0.8406, 0.9987], ["Si", 0.5028, 0.004, 0.9995], ["Si", 0.6682, 0.3354, 0.0006], ["Si", 0.8397, 0.6703, 0.9996], ["Si", 0.8347, 0.1698, 0.9993], ["C", 0.1661, 0.6693, 0.0128], ["C", 0.3353, 0.001, 0.0134], ["C", 0.171, 0.1705, 0.0144], ["C", 0.3357, 0.5043, 0.014], ["C", 0.5019, 0.8372, 0.0135], ["C", 0.5024, 0.3363, 0.0141], ["C", 0.6694, 0.6712, 0.0116], ["C", 0.837, 0.0038, 0.0128], ["C", 0.6684, 0.1686, 0.0141], ["C", 0.8338, 0.5014, 0.0143], ["C", 0.0029, 0.8375, 0.0141], ["C", 0.0026, 0.3347, 0.0131], ["Si", 0.1664, 0.6673, 0.055], ["Si", 0.3335, 0.9998, 0.0552], ["Si", 0.1674, 0.1673, 0.0556], ["Si", 0.3337, 0.5007, 0.0554], ["Si", 0.5004, 0.8341, 0.0552], ["Si", 0.5004, 0.3339, 0.0555], ["Si", 0.6671, 0.6677, 0.0545], ["Si", 0.8339, 0.0006, 0.055], ["Si", 0.6668, 0.1668, 0.0555], ["Si", 0.8333, 0.5001, 0.0555], ["Si", 0.0007, 0.8341, 0.0554], ["Si", 0.0003, 0.3334, 0.0551], ["C", 0.1667, 0.5, 0.0692], ["C", 0.3333, 0.8333, 0.0692], ["C", 0.1667, 1.0, 0.0692], ["C", 0.3333, 0.3333, 0.0692], ["C", 0.5, 0.6667, 0.0692], ["C", 0.5, 0.1667, 0.0692], ["C", 0.6667, 0.5, 0.0692], ["C", 0.8333, 0.8333, 0.0692], ["C", 0.6667, 1.0, 0.0692], ["C", 0.8333, 0.3333, 0.0692], ["C", 0.0, 0.6667, 0.0692], ["C", 0.0, 0.1667, 0.0692], ["Si", 0.1667, 0.5, 0.1109], ["Si", 0.3333, 0.8333, 0.1109], ["Si", 0.1667, 1.0, 0.1109], ["Si", 0.3333, 0.3333, 0.1109], ["Si", 0.5, 0.6667, 0.1109], ["Si", 0.5, 0.1667, 0.1109], ["Si", 0.6667, 0.5, 0.1109], ["Si", 0.8333, 0.8333, 0.1109], ["Si", 0.6667, 1.0, 0.1109], ["Si", 0.8333, 0.3333, 0.1109], ["Si", 0.0, 0.6667, 0.1109], ["Si", 0.0, 0.1667, 0.1109], ["C", 0.1667, 0.6667, 0.1248], ["C", 0.3333, 0.0, 0.1248], ["C", 0.1667, 0.1667, 0.1248], ["C", 0.3333, 0.5, 0.1248], ["C", 0.5, 0.8333, 0.1248], ["C", 0.5, 0.3333, 0.1248], ["C", 0.6667, 0.6667, 0.1248], ["C", 0.8333, 0.0, 0.1248], ["C", 0.6667, 0.1667, 0.1248], ["C", 0.8333, 0.5, 0.1248], ["C", 0.0, 0.8333, 0.1248], ["C", 0.0, 0.3333, 0.1248], ["Si", 0.1667, 0.6667, 0.1664], ["Si", 0.3333, 0.0, 0.1664], ["Si", 0.1667, 0.1667, 0.1664], ["Si", 0.3333, 0.5, 0.1664], ["Si", 0.5, 0.8333, 0.1664], ["Si", 0.5, 0.3333, 0.1664], ["Si", 0.6667, 0.6667, 0.1664], ["Si", 0.8333, 0.0, 0.1664], ["Si", 0.6667, 0.1667, 0.1664], ["Si", 0.8333, 0.5, 0.1664], ["Si", 0.0, 0.8333, 0.1664], ["Si", 0.0, 0.3333, 0.1664], ["C", 1.0, 0.5, 0.1801], ["C", 0.1667, 0.8333, 0.1801], ["C", 0.0, 0.0, 0.1801], ["C", 0.1667, 0.3333, 0.1801], ["C", 0.3333, 0.6667, 0.1801], ["C", 0.3333, 0.1667, 0.1801], ["C", 0.5, 0.5, 0.1801], ["C", 0.6667, 0.8333, 0.1801], ["C", 0.5, 1.0, 0.1801], ["C", 0.6667, 0.3333, 0.1801], ["C", 0.8333, 0.6667, 0.1801], ["C", 0.8333, 0.1667, 0.1801], ["Si", 1.0, 0.5, 0.2218], ["Si", 0.1667, 0.8333, 0.2218], ["Si", 0.0, 0.0, 0.2218], ["Si", 0.1667, 0.3333, 0.2218], ["Si", 0.3333, 0.6667, 0.2218], ["Si", 0.3333, 0.1667, 0.2218], ["Si", 0.5, 0.5, 0.2218], ["Si", 0.6667, 0.8333, 0.2218], ["Si", 0.5, 1.0, 0.2218], ["Si", 0.6667, 0.3333, 0.2218], ["Si", 0.8333, 0.6667, 0.2218], ["Si", 0.8333, 0.1667, 0.2218], ["C", 0.1667, 0.6667, 0.2357], ["C", 0.3333, 0.0, 0.2357], ["C", 0.1667, 0.1667, 0.2357], ["C", 0.3333, 0.5, 0.2357], ["C", 0.5, 0.8333, 0.2357], ["C", 0.5, 0.3333, 0.2357], ["C", 0.6667, 0.6667, 0.2357], ["C", 0.8333, 0.0, 0.2357], ["C", 0.6667, 0.1667, 0.2357], ["C", 0.8333, 0.5, 0.2357], ["C", 0.0, 0.8333, 0.2357], ["C", 0.0, 0.3333, 0.2357], ["H", 0.1667, 0.6667, 0.2593], ["H", 0.3333, 0.0, 0.2593], ["H", 0.1667, 0.1667, 0.2593], ["H", 0.3333, 0.5, 0.2593], ["H", 0.5, 0.8333, 0.2593], ["H", 0.5, 0.3333, 0.2593], ["H", 0.6667, 0.6667, 0.2593], ["H", 0.8333, 0.0, 0.2593], ["H", 0.6667, 0.1667, 0.2593], ["H", 0.8333, 0.5, 0.2593], ["H", 0.0, 0.8333, 0.2593], ["H", 0.0, 0.3333, 0.2593], ["O", 0.1906, 0.338, 0.9642], ["Ti", 0.1668, 0.0228, 0.9387], ["O", 0.5031, 0.6656, 0.6877], ["O", 0.197, 0.7886, 0.7603], ["N", 0.4851, 0.5135, 0.6408], ["O", 0.5287, 0.2716, 0.699], ["O", 0.7589, 0.7191, 0.8109], ["O", 0.6664, 0.8705, 0.9628], ["O", 0.8735, 0.7045, 0.7592], ["O", 0.2223, 0.1595, 0.8567], ["O", 0.1169, 0.1404, 0.6953], ["O", 0.4874, 0.2718, 0.8469], ["Ti", 0.8484, 0.3409, 0.9372], ["Ti", 0.3367, 0.3737, 0.9376], ["Ti", 0.19, 0.6332, 0.7428], ["N", 0.6327, 0.0558, 0.8595], ["N", 0.5017, 0.3389, 0.9121], ["O", 0.6743, 0.173, 0.9187], ["Hf", 0.3209, 0.8306, 0.6713], ["Ti", 0.8968, 0.6892, 0.8342], ["O", 0.1355, 0.3903, 0.6903], ["Ti", 0.4783, 0.1792, 0.6635], ["N", 0.6503, 0.3246, 0.6425], ["Ti", 0.3728, 0.3468, 0.8289], ["O", 0.5144, 0.0183, 0.9627], ["O", 0.0654, 0.9869, 0.7987], ["Ti", 0.8106, 0.1675, 0.8759], ["Ti", 0.5512, 0.7728, 0.7228], ["Hf", 0.8145, 0.4891, 0.6648], ["O", 0.4183, 0.4875, 0.8546], ["Ti", 0.8621, 0.0923, 0.7302], ["O", 0.3327, 0.8149, 0.8501], ["Ti", 0.5044, 0.3924, 0.7253], ["O", 0.5071, 0.7444, 0.8193], ["O", 0.8305, 0.346, 0.862], ["O", 0.3764, 0.4087, 0.6975], ["N", 0.1456, 0.6527, 0.915], ["O", 0.839, 0.4018, 0.7011], ["O", 0.934, 0.1232, 0.8536], ["Ti", 0.4037, 0.6288, 0.7872], ["N", 0.7563, 0.8838, 0.7275], ["N", 0.719, 0.5582, 0.8617], ["O", 0.9545, 0.8797, 0.8533], ["N", 0.5036, 0.0122, 0.6445], ["Hf", 0.6787, 0.0055, 0.6644], ["O", 0.3418, 0.1765, 0.6394], ["O", 0.4461, 0.7594, 0.756], ["O", 0.3064, 0.9975, 0.6888], ["N", 0.1803, 0.3429, 0.6394], ["O", 0.1934, 0.251, 0.8081], ["Ti", 0.8004, 0.729, 0.7234], ["Ti", 0.6861, 0.5193, 0.9031], ["O", 0.8233, 0.1733, 0.9631], ["Ti", 0.3614, 0.1934, 0.8871], ["O", 0.2634, 0.4998, 0.7477], ["O", 0.0089, 0.6439, 0.8599], ["Ti", 0.5052, 0.1859, 0.9393], ["Ti", 0.0588, 0.0765, 0.8355], ["O", 0.6701, 0.4131, 0.7511], ["O", 0.182, 0.8256, 0.6408], ["O", 0.0458, 0.1984, 0.7484], ["Ti", 0.6897, 0.5529, 0.7833], ["Ti", 0.0645, 0.8344, 0.7732], ["O", 0.8667, 0.673, 0.9646], ["Ti", 0.1401, 0.9855, 0.7053], ["Ti", 0.0356, 0.1984, 0.6639], ["N", 0.3451, 0.1635, 0.9627], ["Ti", 0.0221, 0.5102, 0.8862], ["Ti", 0.9985, 0.6876, 0.935], ["O", 0.8075, 0.6546, 0.6396], ["Ti", 0.2154, 0.3457, 0.7229], ["Ti", 0.6943, 0.3814, 0.8434], ["O", 0.6652, 0.3247, 0.9642], ["O", 0.9571, 0.3271, 0.908], ["O", 0.982, 0.4885, 0.9641], ["N", 0.1415, 0.9929, 0.746], ["O", 0.7744, 0.182, 0.746], ["O", 0.8584, 0.1285, 0.6915], ["O", 0.7151, 0.5874, 0.6919], ["N", 0.4959, 0.4989, 0.8005], ["N", 0.3376, 0.2853, 0.748], ["Ti", 0.8168, 0.3727, 0.7392], ["O", 0.8472, 0.1724, 0.6392], ["O", 0.4856, 0.4864, 0.9638], ["Ti", 0.3151, 0.4906, 0.6652], ["O", 0.2274, 0.6896, 0.7046], ["O", 0.1608, 0.8466, 0.9624], ["O", 0.4959, 0.851, 0.9087], ["O", 0.0611, 0.7403, 0.8104], ["O", 0.3562, 0.054, 0.9102], ["O", 0.9779, 0.5064, 0.6402], ["Ti", 0.6543, 0.9913, 0.9355], ["Ti", 0.3261, 0.6779, 0.9246], ["N", 0.7738, 0.4846, 0.8098], ["O", 0.1503, 0.5182, 0.8585], ["O", 0.9989, 0.5001, 0.7502], ["O", 0.0099, 0.0423, 0.6403], ["O", 0.213, 0.1862, 0.9141], ["N", 0.8518, 0.5089, 0.915], ["O", 0.5313, 0.9106, 0.6977], ["O", 0.3383, 0.6808, 0.9643], ["O", 0.5944, 0.6071, 0.7399], ["O", 0.3353, 0.5156, 0.9158], ["Hf", 0.8419, 0.8657, 0.8915], ["O", 0.802, 0.0178, 0.908], ["Ti", 0.6356, 0.6605, 0.6605], ["Ti", 0.5204, 0.8685, 0.8632], ["Ti", 0.1695, 0.1523, 0.7695], ["O", 0.6574, 0.7957, 0.8656], ["O", 0.9706, 0.8154, 0.7009], ["O", 0.7175, 0.692, 0.9147], ["O", 0.2355, 0.604, 0.7999], ["Ti", 0.5906, 0.6428, 0.8368], ["N", 0.6783, 0.8421, 0.6421], ["Ti", 0.1752, 0.6673, 0.8344], ["O", 0.0179, 0.8592, 0.9151], ["O", 0.3229, 0.6614, 0.6423], ["O", 0.0329, 0.0181, 0.9642]]}, "structure_after_r2scan": {"lattice_angstrom": [[9.228, 5.328, 0.0], [-9.228, 5.328, 0.0], [0.0, 0.0, 45.407]], "sites_fractional": [["Si", 0.9957, 0.4999, 0.6042], ["Si", 0.1674, 0.8307, 0.6049], ["Si", 0.0005, 0.0041, 0.6041], ["Si", 0.1682, 0.3336, 0.6019], ["Si", 0.329, 0.663, 0.6045], ["Si", 0.3318, 0.1664, 0.6028], ["Si", 0.4951, 0.4984, 0.6028], ["Si", 0.6669, 0.8333, 0.6039], ["Si", 0.4988, 0.0006, 0.605], ["Si", 0.662, 0.3304, 0.6037], ["Si", 0.8283, 0.6641, 0.6033], ["Si", 0.8358, 0.1679, 0.6028], ["C", 0.1643, 0.6643, 0.5902], ["C", 0.3323, 0.9989, 0.5902], ["C", 0.1664, 0.1658, 0.589], ["C", 0.3319, 0.5013, 0.5888], ["C", 0.4974, 0.8322, 0.5912], ["C", 0.4979, 0.3329, 0.5894], ["C", 0.6643, 0.6663, 0.5894], ["C", 0.8329, 0.9998, 0.5895], ["C", 0.6663, 0.1655, 0.5903], ["C", 0.8296, 0.4984, 0.5896], ["C", 0.9993, 0.8335, 0.592], ["C", 1.0, 0.335, 0.5898], ["Si", 0.1663, 0.666, 0.5485], ["Si", 0.3333, 0.9995, 0.5485], ["Si", 0.1666, 0.1662, 0.5478], ["Si", 0.3331, 0.5006, 0.5477], ["Si", 0.4992, 0.8331, 0.5488], ["Si", 0.4998, 0.3334, 0.548], ["Si", 0.6661, 0.6666, 0.548], ["Si", 0.8332, 0.9997, 0.5481], ["Si", 0.6663, 0.1662, 0.5484], ["Si", 0.8324, 0.4994, 0.5482], ["Si", 0.0, 0.8335, 0.5489], ["Si", 0.9999, 0.3339, 0.5481], ["C", 0.1667, 0.5, 0.5343], ["C", 0.3333, 0.8333, 0.5343], ["C", 0.1667, 1.0, 0.5343], ["C", 0.3333, 0.3333, 0.5343], ["C", 0.5, 0.6667, 0.5343], ["C", 0.5, 0.1667, 0.5343], ["C", 0.6667, 0.5, 0.5343], ["C", 0.8333, 0.8333, 0.5343], ["C", 0.6667, 1.0, 0.5343], ["C", 0.8333, 0.3333, 0.5343], ["C", 0.0, 0.6667, 0.5343], ["C", 0.0, 0.1667, 0.5343], ["Si", 0.1667, 0.5, 0.4926], ["Si", 0.3333, 0.8333, 0.4926], ["Si", 0.1667, 1.0, 0.4926], ["Si", 0.3333, 0.3333, 0.4926], ["Si", 0.5, 0.6667, 0.4926], ["Si", 0.5, 0.1667, 0.4926], ["Si", 0.6667, 0.5, 0.4926], ["Si", 0.8333, 0.8333, 0.4926], ["Si", 0.6667, 1.0, 0.4926], ["Si", 0.8333, 0.3333, 0.4926], ["Si", 0.0, 0.6667, 0.4926], ["Si", 0.0, 0.1667, 0.4926], ["C", 0.1667, 0.6667, 0.4787], ["C", 0.3333, 0.0, 0.4787], ["C", 0.1667, 0.1667, 0.4787], ["C", 0.3333, 0.5, 0.4787], ["C", 0.5, 0.8333, 0.4787], ["C", 0.5, 0.3333, 0.4787], ["C", 0.6667, 0.6667, 0.4787], ["C", 0.8333, 0.0, 0.4787], ["C", 0.6667, 0.1667, 0.4787], ["C", 0.8333, 0.5, 0.4787], ["C", 0.0, 0.8333, 0.4787], ["C", 0.0, 0.3333, 0.4787], ["Si", 0.1667, 0.6667, 0.4372], ["Si", 0.3333, 0.0, 0.4372], ["Si", 0.1667, 0.1667, 0.4372], ["Si", 0.3333, 0.5, 0.4372], ["Si", 0.5, 0.8333, 0.4372], ["Si", 0.5, 0.3333, 0.4372], ["Si", 0.6667, 0.6667, 0.4372], ["Si", 0.8333, 0.0, 0.4372], ["Si", 0.6667, 0.1667, 0.4372], ["Si", 0.8333, 0.5, 0.4372], ["Si", 0.0, 0.8333, 0.4372], ["Si", 0.0, 0.3333, 0.4372], ["C", 1.0, 0.5, 0.4234], ["C", 0.1667, 0.8333, 0.4234], ["C", 0.0, 0.0, 0.4234], ["C", 0.1667, 0.3333, 0.4234], ["C", 0.3333, 0.6667, 0.4234], ["C", 0.3333, 0.1667, 0.4234], ["C", 0.5, 0.5, 0.4234], ["C", 0.6667, 0.8333, 0.4234], ["C", 0.5, 1.0, 0.4234], ["C", 0.6667, 0.3333, 0.4234], ["C", 0.8333, 0.6667, 0.4234], ["C", 0.8333, 0.1667, 0.4234], ["Si", 1.0, 0.5, 0.3817], ["Si", 0.1667, 0.8333, 0.3817], ["Si", 0.0, 0.0, 0.3817], ["Si", 0.1667, 0.3333, 0.3817], ["Si", 0.3333, 0.6667, 0.3817], ["Si", 0.3333, 0.1667, 0.3817], ["Si", 0.5, 0.5, 0.3817], ["Si", 0.6667, 0.8333, 0.3817], ["Si", 0.5, 1.0, 0.3817], ["Si", 0.6667, 0.3333, 0.3817], ["Si", 0.8333, 0.6667, 0.3817], ["Si", 0.8333, 0.1667, 0.3817], ["C", 0.1667, 0.6667, 0.3678], ["C", 0.3333, 0.0, 0.3678], ["C", 0.1667, 0.1667, 0.3678], ["C", 0.3333, 0.5, 0.3678], ["C", 0.5, 0.8333, 0.3678], ["C", 0.5, 0.3333, 0.3678], ["C", 0.6667, 0.6667, 0.3678], ["C", 0.8333, 0.0, 0.3678], ["C", 0.6667, 0.1667, 0.3678], ["C", 0.8333, 0.5, 0.3678], ["C", 0.0, 0.8333, 0.3678], ["C", 0.0, 0.3333, 0.3678], ["H", 0.1667, 0.6667, 0.3443], ["H", 0.3333, 0.0, 0.3443], ["H", 0.1667, 0.1667, 0.3443], ["H", 0.3333, 0.5, 0.3443], ["H", 0.5, 0.8333, 0.3443], ["H", 0.5, 0.3333, 0.3443], ["H", 0.6667, 0.6667, 0.3443], ["H", 0.8333, 0.0, 0.3443], ["H", 0.6667, 0.1667, 0.3443], ["H", 0.8333, 0.5, 0.3443], ["H", 0.0, 0.8333, 0.3443], ["H", 0.0, 0.3333, 0.3443], ["Si", 0.9978, 0.4972, 0.0001], ["Si", 0.1664, 0.8346, 0.9991], ["Si", 0.0049, 0.0022, 0.0005], ["Si", 0.1706, 0.3333, 0.0001], ["Si", 0.3339, 0.6672, 0.0006], ["Si", 0.3357, 0.1665, 0.0006], ["Si", 0.4993, 0.4983, 0.9995], ["Si", 0.6676, 0.8363, 0.9994], ["Si", 0.5015, 0.0007, 0.0], ["Si", 0.6673, 0.3329, 0.0008], ["Si", 0.8385, 0.6672, 0.9994], ["Si", 0.8328, 0.1657, 0.9999], ["C", 0.1652, 0.6665, 0.0128], ["C", 0.3341, 0.9984, 0.0135], ["C", 0.1697, 0.1678, 0.0144], ["C", 0.3348, 0.5013, 0.014], ["C", 0.5008, 0.8342, 0.0138], ["C", 0.5016, 0.3339, 0.014], ["C", 0.6685, 0.6677, 0.0116], ["C", 0.836, 0.0008, 0.0132], ["C", 0.6675, 0.1663, 0.0143], ["C", 0.8331, 0.4991, 0.0142], ["C", 0.0017, 0.8346, 0.014], ["C", 0.0014, 0.332, 0.013], ["Si", 0.166, 0.6667, 0.055], ["Si", 0.3332, 0.9994, 0.0553], ["Si", 0.1673, 0.1669, 0.0556], ["Si", 0.3335, 0.5, 0.0554], ["Si", 0.5002, 0.8336, 0.0554], ["Si", 0.5002, 0.3333, 0.0555], ["Si", 0.6669, 0.6668, 0.0546], ["Si", 0.8338, 0.0001, 0.0552], ["Si", 0.6666, 0.1665, 0.0555], ["Si", 0.833, 0.4997, 0.0555], ["Si", 0.0004, 0.8335, 0.0554], ["Si", 0.0001, 0.3328, 0.0551], ["C", 0.1667, 0.5, 0.0692], ["C", 0.3333, 0.8333, 0.0692], ["C", 0.1667, 1.0, 0.0692], ["C", 0.3333, 0.3333, 0.0692], ["C", 0.5, 0.6667, 0.0692], ["C", 0.5, 0.1667, 0.0692], ["C", 0.6667, 0.5, 0.0692], ["C", 0.8333, 0.8333, 0.0692], ["C", 0.6667, 1.0, 0.0692], ["C", 0.8333, 0.3333, 0.0692], ["C", 0.0, 0.6667, 0.0692], ["C", 0.0, 0.1667, 0.0692], ["Si", 0.1667, 0.5, 0.1109], ["Si", 0.3333, 0.8333, 0.1109], ["Si", 0.1667, 1.0, 0.1109], ["Si", 0.3333, 0.3333, 0.1109], ["Si", 0.5, 0.6667, 0.1109], ["Si", 0.5, 0.1667, 0.1109], ["Si", 0.6667, 0.5, 0.1109], ["Si", 0.8333, 0.8333, 0.1109], ["Si", 0.6667, 1.0, 0.1109], ["Si", 0.8333, 0.3333, 0.1109], ["Si", 0.0, 0.6667, 0.1109], ["Si", 0.0, 0.1667, 0.1109], ["C", 0.1667, 0.6667, 0.1248], ["C", 0.3333, 0.0, 0.1248], ["C", 0.1667, 0.1667, 0.1248], ["C", 0.3333, 0.5, 0.1248], ["C", 0.5, 0.8333, 0.1248], ["C", 0.5, 0.3333, 0.1248], ["C", 0.6667, 0.6667, 0.1248], ["C", 0.8333, 0.0, 0.1248], ["C", 0.6667, 0.1667, 0.1248], ["C", 0.8333, 0.5, 0.1248], ["C", 0.0, 0.8333, 0.1248], ["C", 0.0, 0.3333, 0.1248], ["Si", 0.1667, 0.6667, 0.1664], ["Si", 0.3333, 0.0, 0.1664], ["Si", 0.1667, 0.1667, 0.1664], ["Si", 0.3333, 0.5, 0.1664], ["Si", 0.5, 0.8333, 0.1664], ["Si", 0.5, 0.3333, 0.1664], ["Si", 0.6667, 0.6667, 0.1664], ["Si", 0.8333, 0.0, 0.1664], ["Si", 0.6667, 0.1667, 0.1664], ["Si", 0.8333, 0.5, 0.1664], ["Si", 0.0, 0.8333, 0.1664], ["Si", 0.0, 0.3333, 0.1664], ["C", 1.0, 0.5, 0.1801], ["C", 0.1667, 0.8333, 0.1801], ["C", 0.0, 0.0, 0.1801], ["C", 0.1667, 0.3333, 0.1801], ["C", 0.3333, 0.6667, 0.1801], ["C", 0.3333, 0.1667, 0.1801], ["C", 0.5, 0.5, 0.1801], ["C", 0.6667, 0.8333, 0.1801], ["C", 0.5, 1.0, 0.1801], ["C", 0.6667, 0.3333, 0.1801], ["C", 0.8333, 0.6667, 0.1801], ["C", 0.8333, 0.1667, 0.1801], ["Si", 1.0, 0.5, 0.2218], ["Si", 0.1667, 0.8333, 0.2218], ["Si", 0.0, 0.0, 0.2218], ["Si", 0.1667, 0.3333, 0.2218], ["Si", 0.3333, 0.6667, 0.2218], ["Si", 0.3333, 0.1667, 0.2218], ["Si", 0.5, 0.5, 0.2218], ["Si", 0.6667, 0.8333, 0.2218], ["Si", 0.5, 1.0, 0.2218], ["Si", 0.6667, 0.3333, 0.2218], ["Si", 0.8333, 0.6667, 0.2218], ["Si", 0.8333, 0.1667, 0.2218], ["C", 0.1667, 0.6667, 0.2357], ["C", 0.3333, 0.0, 0.2357], ["C", 0.1667, 0.1667, 0.2357], ["C", 0.3333, 0.5, 0.2357], ["C", 0.5, 0.8333, 0.2357], ["C", 0.5, 0.3333, 0.2357], ["C", 0.6667, 0.6667, 0.2357], ["C", 0.8333, 0.0, 0.2357], ["C", 0.6667, 0.1667, 0.2357], ["C", 0.8333, 0.5, 0.2357], ["C", 0.0, 0.8333, 0.2357], ["C", 0.0, 0.3333, 0.2357], ["H", 0.1667, 0.6667, 0.2593], ["H", 0.3333, 0.0, 0.2593], ["H", 0.1667, 0.1667, 0.2593], ["H", 0.3333, 0.5, 0.2593], ["H", 0.5, 0.8333, 0.2593], ["H", 0.5, 0.3333, 0.2593], ["H", 0.6667, 0.6667, 0.2593], ["H", 0.8333, 0.0, 0.2593], ["H", 0.6667, 0.1667, 0.2593], ["H", 0.8333, 0.5, 0.2593], ["H", 0.0, 0.8333, 0.2593], ["H", 0.0, 0.3333, 0.2593], ["O", 0.1873, 0.332, 0.9642], ["Ti", 0.162, 0.0148, 0.9396], ["O", 0.4962, 0.652, 0.6869], ["O", 0.1844, 0.7611, 0.7591], ["N", 0.4824, 0.5054, 0.6406], ["O", 0.5231, 0.2553, 0.699], ["O", 0.7605, 0.6905, 0.811], ["O", 0.6656, 0.8624, 0.9635], ["O", 0.8674, 0.6825, 0.759], ["O", 0.2198, 0.1335, 0.8564], ["O", 0.1138, 0.127, 0.6949], ["O", 0.4858, 0.2548, 0.8484], ["Ti", 0.8442, 0.3354, 0.9378], ["Ti", 0.3335, 0.3638, 0.9386], ["Ti", 0.1858, 0.6125, 0.7404], ["N", 0.6333, 0.0477, 0.8611], ["N", 0.502, 0.3287, 0.9122], ["O", 0.673, 0.168, 0.9193], ["Hf", 0.3203, 0.8228, 0.6704], ["Ti", 0.9044, 0.6769, 0.8365], ["O", 0.1326, 0.377, 0.6905], ["Ti", 0.4786, 0.1738, 0.6625], ["N", 0.6485, 0.3199, 0.642], ["Ti", 0.3747, 0.3292, 0.8288], ["O", 0.5121, 0.0123, 0.9632], ["O", 0.0636, 0.9658, 0.7992], ["Ti", 0.8116, 0.1551, 0.8771], ["Ti", 0.5425, 0.7555, 0.7221], ["Hf", 0.8127, 0.4809, 0.6645], ["O", 0.4194, 0.4748, 0.8532], ["Ti", 0.8552, 0.0722, 0.7305], ["O", 0.3425, 0.7885, 0.8495], ["Ti", 0.4999, 0.3772, 0.7247], ["O", 0.5178, 0.7206, 0.8114], ["O", 0.8356, 0.3328, 0.8629], ["O", 0.372, 0.3939, 0.6973], ["N", 0.1465, 0.643, 0.9154], ["O", 0.8276, 0.3774, 0.6993], ["O", 0.9294, 0.0947, 0.8561], ["Ti", 0.3942, 0.5951, 0.7831], ["N", 0.749, 0.8653, 0.7276], ["N", 0.7223, 0.5391, 0.8616], ["O", 0.9536, 0.859, 0.8535], ["N", 0.5031, 0.0071, 0.6443], ["Hf", 0.6773, 0.9979, 0.6645], ["O", 0.34, 0.1694, 0.6391], ["O", 0.4239, 0.733, 0.7536], ["O", 0.2974, 0.9809, 0.6893], ["N", 0.1769, 0.3363, 0.6395], ["O", 0.1896, 0.2314, 0.8086], ["Ti", 0.7923, 0.7102, 0.7238], ["Ti", 0.6862, 0.5107, 0.9029], ["O", 0.8182, 0.1628, 0.9634], ["Ti", 0.3575, 0.1815, 0.888], ["O", 0.2512, 0.4738, 0.7473], ["O", 0.0161, 0.63, 0.8608], ["Ti", 0.5028, 0.1791, 0.9397], ["Ti", 0.0605, 0.0627, 0.8348], ["O", 0.6673, 0.3992, 0.7496], ["O", 0.183, 0.8219, 0.6403], ["O", 0.0404, 0.1755, 0.7486], ["Ti", 0.6916, 0.5238, 0.7845], ["Ti", 0.0575, 0.8104, 0.7733], ["O", 0.8642, 0.6681, 0.9642], ["Ti", 0.132, 0.9683, 0.7052], ["Ti", 0.0315, 0.1869, 0.6632], ["N", 0.3418, 0.1609, 0.9625], ["Ti", 0.0275, 0.4966, 0.8874], ["Ti", 0.9962, 0.6804, 0.9353], ["O", 0.8041, 0.6468, 0.6396], ["Ti", 0.2078, 0.3209, 0.7219], ["Ti", 0.6933, 0.3596, 0.8445], ["O", 0.6644, 0.3214, 0.9641], ["O", 0.9563, 0.3171, 0.9097], ["O", 0.9804, 0.4845, 0.964], ["N", 0.1302, 0.9689, 0.7462], ["O", 0.7649, 0.1611, 0.7452], ["O", 0.8574, 0.1114, 0.6918], ["O", 0.7065, 0.571, 0.692], ["N", 0.4959, 0.4665, 0.7996], ["N", 0.3313, 0.2638, 0.7472], ["Ti", 0.8094, 0.3514, 0.7376], ["O", 0.8458, 0.1653, 0.6394], ["O", 0.4839, 0.4812, 0.9638], ["Ti", 0.3098, 0.4821, 0.6656], ["O", 0.226, 0.6718, 0.7026], ["O", 0.1599, 0.8421, 0.9624], ["O", 0.4941, 0.8423, 0.9106], ["O", 0.0582, 0.7155, 0.8106], ["O", 0.3569, 0.0447, 0.9109], ["O", 0.9757, 0.5009, 0.6399], ["Ti", 0.6589, 0.9905, 0.938], ["Ti", 0.326, 0.6667, 0.9255], ["N", 0.7686, 0.4466, 0.8094], ["O", 0.1494, 0.4972, 0.8588], ["O", 0.9921, 0.4774, 0.7476], ["O", 0.0085, 0.0345, 0.6399], ["O", 0.2099, 0.1765, 0.9139], ["N", 0.8537, 0.5016, 0.9149], ["O", 0.5285, 0.898, 0.697], ["O", 0.3372, 0.6748, 0.9648], ["O", 0.5815, 0.5924, 0.739], ["O", 0.3339, 0.5049, 0.9156], ["Hf", 0.8413, 0.86, 0.8904], ["O", 0.7965, 0.0055, 0.9088], ["Ti", 0.633, 0.6511, 0.6602], ["Ti", 0.5223, 0.8608, 0.8682], ["Ti", 0.165, 0.131, 0.7694], ["O", 0.6519, 0.783, 0.8639], ["O", 0.9609, 0.7995, 0.7003], ["O", 0.7174, 0.6852, 0.9131], ["O", 0.2377, 0.5789, 0.8005], ["Ti", 0.5876, 0.6301, 0.834], ["N", 0.6738, 0.8348, 0.6422], ["Ti", 0.178, 0.6451, 0.8343], ["O", 0.0164, 0.8522, 0.9151], ["O", 0.3205, 0.6538, 0.6418], ["O", 0.0287, 0.0126, 0.9644]]}, "definitions": "The barrier for holes is the channel's valence edge less the insulator's, and that for electrons is the insulator's conduction edge less the channel's. By our own rule, the glass's valence edge passes over one filled level for every 20 anions, which in oxides usually puts it 0.2 to 0.7 eV under the highest, and with nitrogen can put it further. Its conduction edge passes over up to as many empty levels that are spread over fewer than ten atoms.", "run_times": ["r²SCAN and HSE06 on the channel's crystal (8 atoms): 8 s on 16 vCPUs (Intel Xeon).", "melt, quench and vibrations of the glass with PET-MAD, 6 runs (107 atoms): 1,695 to 2,465 s each on 4 vCPUs (AMD EPYC).", "r²SCAN relaxation of the glass in the DFT code, 6 runs (107 atoms): 314 to 590 s each on 16 vCPUs (Intel Xeon).", "levels of the glass in the DFT code, once with HSE06 and twice with dielectric-dependent PBE0, 6 runs (107 atoms): 467 to 957 s each on 16 vCPUs (Intel Xeon).", "melt and quench of the insulator on the channel with PET-MAD, 10 runs (286 atoms): 889 to 2,749 s each on 16 vCPUs (AMD EPYC, Intel Xeon).", "r²SCAN relaxation of the stack in the DFT code, 10 runs (382 atoms): 226 to 854 s each on 16 vCPUs (Intel Xeon)."]}